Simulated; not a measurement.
{"formula": "Ba2YS3", "space_group": "P-3m1", "property": "plasma frequency and Fermi velocity", "method": {"name": "r²SCAN+rVV10", "program": "The DFT code and BoltzTraP2 26.3.1", "known_error": "In our tests on 28 metals, its plasma frequencies missed the measured ones by 13% in the median and were mostly too high, most of all in the magnets Fe and FeSn, at 1.7 and 2.6 times the measured."}, "notes": ["BoltzTraP2 interpolated the bands from 946 irreducible k-points. The sums over the Fermi surface are at 300 K, without spin–orbit coupling. The plasma frequency is Drude's, unscreened. All electrons are taken to have one mean free path λ, which isn't calculated. Correlations that make electrons heavier are left out."], "values": {"plasma_frequency_eV": 3.11, "rms_fermi_velocity_1e5_m_per_s": 6.08, "resistivity_times_mean_free_path_1e-16_ohm_m2": 31.6, "lowest_plasma_frequency_eV": 1.87, "highest_plasma_frequency_eV": 3.57, "resistivity_times_mean_free_path_along_best_axis_1e-16_ohm_m2": 24.4, "resistivity_times_mean_free_path_along_worst_axis_1e-16_ohm_m2": 78.5}, "structure": {"cell": {"a": 4.206, "c": 10.838}, "sites": [["Ba", "2d", "1/3", "2/3", 0.3232], ["Y", "1a", 0, 0, 0], ["S", "1b", 0, 0, 0.5], ["S", "2d", "1/3", "2/3", 0.8656]], "relaxed_in": "r²SCAN+rVV10", "starting_structure": "a calculated one from the Open Quantum Materials Database"}, "ground_state": {"method": "r²SCAN+rVV10", "program": "dft", "energy_above_hull_meV_per_atom": 35, "magnetic_order": "none"}, "notes_on_the_results": {"notes": ["The plasma frequency is 3.57 eV in the ab plane and 1.87 along c, with a root mean square of 3.11. On their own k-mesh, these sums have 0.28 states per eV and atom at the Fermi level.", "The resistivity times λ is 24.4 × 10⁻¹⁶ Ω m² in the ab plane and 78.5 along c, with a harmonic mean of 31.6."]}, "run_times": {"this_property": ["r²SCAN+rVV10 single point with band energies (6 atoms, 400 k-points, bands at 68 k-points): 26 s on 4 vCPUs (Intel Xeon).", "r²SCAN+rVV10 single point with band energies, 6 runs (6 atoms, 400 k-points): from 9 s (bands at 152 k-points) to 23 s (bands at 320 k-points) on 16 vCPUs (Intel Xeon), summing to 96 s.", "BoltzTraP2, band interpolation and Boltzmann transport, 4 runs (6 atoms, 2 bands): from 4 s (152 irreducible k-points) to 6 s (946 irreducible k-points) on 4 vCPUs (Intel Xeon), summing to 19 s.", "Together these used 29 vCPU-minutes."]}}